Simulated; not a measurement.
{"step": "Sc(MeCp)* → Sc(cyclo[C(CH2)CHCHCHCH])* + H*", "abbreviations": {"MeCp": "methylcyclopentadienyl, C6H7"}, "face": "Al₃Sc(111)", "about": "Part of a network of reactions for the thermal atomic layer deposition of Al3Sc on itself. The slab was cut from the crystal at rev-vdW-DF2's lattice (a = 4.094 Å), and is 7.3 Å thick, with its lowest 50% of atoms held and Al and Sc outermost. In rev-vdW-DF2 it had the lowest surface energy of 9 endings of 5 low-index faces that aren't polar, each in its smallest cell, at chemical potentials midway between those of the film's equilibria with its two neighbouring solids. In rev-vdW-DF2's tests of this slab with Cl, CO and an adatom, a finer k-mesh than the energies' moved an energy of adsorption by up to 0.03 eV (2.3%), a wider cell (where the site was the same) by 0.04 eV (2.8%), and more held layers by 0.11 eV (7.6%), where the percentages are of those energies' mean size.", "method": "Plane-wave PAW DFT in our DFT code. rev-vdW-DF2 made the structures and vibrations, from starts that learned potentials proposed, and r²SCAN+rVV10, optB88-vdW and RPBE are single points on those structures. optB88-vdW is close kin to rev-vdW-DF2, so their agreement shows little, and RPBE has no dispersion, so it binds large fragments too weakly. A star marks what is adsorbed. Each fragment is alone in its cell on a clean face, where a film that grows is crowded and rough. Energies are electronic, with no zero-point energy unless they say so. The slab is Al48Sc16, with its lowest 32 atoms held, in a cell of 1.16 nm² by 25 Å, with a dipole correction. Its k-mesh is 2×2 shifted for structures and 3×3 shifted for energies, which are extrapolated from a Gaussian smearing of 0.2 eV. Each energy had a search for lower electronic states. rev-vdW-DF2's also tested for a magnet, and the other methods have spin only where it found one. Wavenumbers are with the slab held still, so by the reduced mass the stretch of a bond to one of its atoms is too low, by up to about half where that atom is much the lighter. Reactants and products are each at their lowest found, and apart, from runs that aren't among those timed here. Atoms count as bonded within 1.22 times the sum of their covalent radii plus 0.1 Å, and hollows of different stacking aren't told apart.", "search": "The learned potential PET-MAD began 18 scans and 40 guesses with the bonds half made, and refined the lowest, which it also tried at 24 other places. Another learned potential climbed from 32 copies of the lowest tops. DFT tried 4 of the lowest paths, and a lower one may exist. Moves between sites and conformers are taken to be faster than the step. One calculator jumped between all these structures, which is the likely cause of any warning on its trajectory's energy.", "known_errors": ["Against 15 barriers of small molecules on Ru, Rh, Ir and NiAl, derived from measurements (three are those of functionals that match molecular beams, one of them RPBE), the mean absolute error was 0.41 eV (46% of the mean size) in rev-vdW-DF2, 0.50 (55%) in r²SCAN+rVV10, 0.35 (39%) in optB88-vdW and 0.16 (18%) in RPBE. On average rev-vdW-DF2 put the 7 from the gas 0.56 eV (77%) too low, the 5 splittings on the surface 0.29 eV (31%) too low and the 3 recombinations 0.28 eV (22%) too high. In rev-vdW-DF2, 29 differences between them of over 0.2 eV (0.87 on average) were 58% off, and 86% had the right sign. So rev-vdW-DF2 missed our pass mark (0.2 eV and 25%, with differences under 50% off and 85% right in sign). RPBE met it. Trends between faces are barely tested. No measured case had a halogen, a precursor or a large ligand, or was on Mo or a silicide.", "In all 26 whole reactions that were checked against tabulated enthalpies (of metal halides, carbonyls and RuO₄), all four methods put the way from the gaseous precursor to the film too far uphill, by a mean 1.6 to 1.9 eV a molecule (47% to 57% of the mean size). Their spread doesn't show this error, and how it's shared among the steps is unknown.", "A random 162 steps were searched again on PET-MAD alone, about three times as hard and from another seed. In rev-vdW-DF2 its top was over 0.1 eV lower (about 14% of a typical barrier) in 24, and that much higher in 11. Only 10 of the lower ones were converged saddles that lead to the products, and those were at most 0.5 eV lower.", "As a test of the program alone, VASP made r²SCAN+rVV10 single points on the same structures for 1099 steps of smaller fragments without spin. Its barriers differed from our DFT code's by a mean 0.004 eV (0.6% of their mean size), and by at most 0.03."], "outcome": "The top is a saddle that was converged on DFT's forces, with a negative curvature along its mode. DFT relaxations from its two sides gave the structures before and after it. Those could stop at 0.05 eV/Å, so either may be a shelf and no true minimum.", "top_above_the_reactants_eV": {"rev-vdW-DF2": 1.0, "r²SCAN+rVV10": 1.09, "optB88-vdW": 1.03, "RPBE": 1.14, "range": "0.14 eV, 13% of their mean size (0.09 eV without RPBE)"}, "reaction_energy_eV": {"rev-vdW-DF2": 0.21, "r²SCAN+rVV10": 0.19, "optB88-vdW": 0.23, "RPBE": 0.54, "range": "0.35 eV, 120% of their mean size (0.04 eV without RPBE)", "signs": "agree"}, "rates": {"about": "By transition-state theory, at kT/h over the highest in free energy of the top and the two sides, with no tunnelling, diffusion or count of equivalent paths. Where two fragments meet, a constant is per site, and is to be multiplied by both coverages. The adsorbate's atoms vibrate harmonically on a rigid slab, with imaginary modes and those under 50 cm⁻¹ raised to that, which understates the entropy of what is loosely bound.", "°C": [200, 300, 400], "forward": {"rev-vdW-DF2_zero_point_change_to_the_top_eV": -0.16, "rev-vdW-DF2_prefactor_over_the_top_at_300_°C_per_s": "3.8e+12", "log10_rate_constant_per_s": {"rev-vdW-DF2": [3.6, 5.2, 6.4], "r²SCAN+rVV10": [2.7, 4.4, 5.7], "optB88-vdW": [3.3, 4.9, 6.1], "RPBE": [2.1, 4.0, 5.3], "range": [1.5, 1.2, 1.1], "range_without_RPBE": [0.9, 0.8, 0.7]}}, "backward": {"rev-vdW-DF2_zero_point_change_to_the_top_eV": -0.01, "rev-vdW-DF2_prefactor_over_the_top_at_300_°C_per_s": "6.0e+13", "log10_rate_constant_per_s": {"rev-vdW-DF2": [5.4, 6.9, 8.0], "r²SCAN+rVV10": [4.3, 6.0, 7.2], "optB88-vdW": [5.3, 6.8, 7.9], "RPBE": [7.4, 8.6, 9.4], "range": [3.1, 2.6, 2.2], "range_without_RPBE": [1.1, 0.9, 0.8]}}}, "in_rev-vdW-DF2": {"apart": {"Sc(MeCp)*": "Sc to 3 Al", "Sc(cyclo[C(CH2)CHCHCHCH])*": "Sc to 3 Al and 1 Sc; C to 1 Al and 1 Sc; H to 1 Sc", "H*": "H to 2 Al and 1 Sc"}, "along_the_path": {"before": {"eV_against_the_top_on_the_structures_mesh": -1.0, "parting_C2–H4_Å": 1.1, "bonded": "Sc to 3 Al"}, "top": {"eV_against_the_top_on_the_structures_mesh": 0.0, "parting_C2–H4_Å": 1.75, "bonded": "Sc to 3 Al and 1 Sc; H to 1 Sc"}, "after": {"eV_against_the_top_on_the_structures_mesh": -0.59, "parting_C2–H4_Å": 2.6, "bonded": "Sc to 3 Al and 1 Sc; C to 1 Sc; H to 1 Al and 1 Sc"}}, "at_the_top": {"bonds_to_the_slab_Å": {"Sc1–Al(s)": [2.79, 2.81, 2.97], "Sc1–Sc(s)": [3.64], "H4–Sc(s)": [2.18]}, "own_bonds_Å": {"Sc1–C2": 2.51, "Sc1–H4": 2.0, "Sc1–C6": 2.22, "C2–C6": 1.45, "Sc1–C7": 2.4, "C6–C7": 1.44, "Sc1–C9": 2.6, "C7–C9": 1.41, "Sc1–C11": 2.58, "C9–C11": 1.42, "Sc1–C13": 2.34, "C6–C13": 1.45, "C11–C13": 1.42}, "bader_charge_e": 0.3, "bader_charges_e": {"Sc1": 1.43, "C2": -0.17, "C6": -0.12, "C7": -0.17, "C9": -0.12, "C11": -0.13, "C13": -0.2}, "work_function_eV": {"clean": 4.43, "with_it": 4.0}, "d_band_centre_of_the_bonded_atoms_when_clean_eV": 1.95, "largest_move_of_a_slab_atom_Å": 0.22, "wavenumbers_cm-1": "907i 35 43 59 97 111 132 258 271 307 353 452 587 622 641 731 741 769 809 830 863 871 917 971 1019 1031 1039 1057 1223 1241 1268 1313 1359 1402 1413 1433 2973 3073 3107 3117 3129 3144", "structure_Å": "Sc1 0.00 0.00 2.10; C2 0.32 -2.31 3.02; H3 -0.25 -3.17 2.66; H4 0.90 -1.68 1.49; H5 1.35 -2.56 3.32; C6 -0.38 -1.33 3.83; C7 -1.72 -0.89 3.52; H8 -2.48 -1.49 3.03; C9 -1.83 0.47 3.88; H10 -2.73 1.09 3.78; C11 -0.60 0.90 4.44; H12 -0.39 1.89 4.83; C13 0.30 -0.20 4.41; H14 1.34 -0.19 4.73; Sc(s) 0.04 -2.90 -0.10; Al(s) 0.02 2.07 -0.03; Al(s) 1.59 -0.48 -0.17; Al(s) -1.55 -0.49 -0.17"}}, "run_times": ["a search for a fragment's poses with the learned potential PET-MAD (78 atoms): 701 s on 16 vCPUs (AMD EPYC).", "a search for a step's saddles with the learned potential PET-MAD (78 atoms): 705 s on 16 vCPUs (AMD EPYC).", "rev-vdW-DF2 search for a saddle and its ends in our DFT code, with the learned potential PET-MAD choosing the steps, 2 runs (78 atoms): 549 to 1,011 s each on 16 vCPUs (AMD EPYC).", "rev-vdW-DF2 relaxation of a slab in our DFT code (64 atoms): 17 s on 16 vCPUs (AMD EPYC).", "rev-vdW-DF2 single point on a slab in our DFT code, with a search for lower electronic states, 3 runs (64 to 78 atoms): 14 to 210 s each on 16 vCPUs (AMD EPYC).", "r²SCAN+rVV10 single point on a slab in our DFT code, with a search for lower electronic states, 2 runs (64 to 78 atoms): 59 to 94 s each on 16 vCPUs (AMD EPYC).", "optB88-vdW single point on a slab in our DFT code, with a search for lower electronic states, 2 runs (64 to 78 atoms): 23 to 36 s each on 16 vCPUs (AMD EPYC).", "RPBE single point on a slab in our DFT code, with a search for lower electronic states, 2 runs (64 to 78 atoms): 12 to 30 s each on 16 vCPUs (AMD EPYC).", "searches for saddles and their ends with a learned potential, and not DFT (78 atoms): 21 s on one shared H100.", "rev-vdW-DF2 force constants of an adsorbate by finite differences in our DFT code, 3 runs (78 atoms): 267 to 311 s each on 16 vCPUs (AMD EPYC)."]}